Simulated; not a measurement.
{"formula": "Cs2GaVBr6", "space_group": "Fm-3m", "property": "band gap", "method": {"name": "HSE06, without phonons or spin–orbit coupling", "program": "dft", "known_error": "In our tests on 44 magnetic insulators of 3d metals, HSE06 missed the measured gap, mostly an edge of absorption, by 0.7 eV on average, and was usually too wide."}, "notes": ["Whether the gap is direct is judged in the zone of the magnetic cell, which is twice as large as the crystal's primitive cell and folds its bands.", "HSE06 can hold up moments and open a false gap in a compound that is really a metal, as many with one d electron or a mixed valence are.", "The remaining notes are on the crystal's structure and ground state.", "r²SCAN+U+rVV10 can choose the wrong magnetic order, or give one to a crystal that really has none."], "structure": {"cell": {"a": 10.947}, "sites": [["Cs", "8c", 0.25, 0.25, 0.25], ["Ga", "4a", 0, 0, 0], ["V", "4b", 0.5, 0.5, 0.5], ["Br", "24e", 0.2662, 0, 0]], "relaxed_in": "r²SCAN+U+rVV10 (U = 1 eV on V)", "starting_structure": "a calculated one from the Alexandria database"}, "values": {"band_gap_eV": 1.71, "gap_type": "indirect, but nearly direct", "least_direct_gap_eV": 1.73, "sizes_of_the_largest_moments_within_atomic_spheres_μB": {"V": 1.88}}, "ground_state": {"method": "r²SCAN+U+rVV10", "program": "dft", "energy_above_hull_meV_per_atom": 127, "band_gap_eV": 0.91, "magnetic_order": "antiferromagnetic"}, "run_times": {"this_property": ["HSE06 single point with band energies (20 atoms, 15 k-points, bands at 5 k-points, spin-polarised): 63 s on 32 vCPUs (Intel Xeon)."]}}